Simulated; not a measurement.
{"fragment": "AlI3", "formula": "AlI3", "covered_by": "iPr-amd*, 2 in the cell, or 1.1 a nm²", "abbreviations": {"iPr-amd": "N,N'-diisopropylacetamidinate, C8H17N2"}, "face": "θ-CuAl₂(001)", "about": "Part of a network of reactions for the thermal atomic layer deposition of CuAl2 on itself. The slab was cut from the crystal at rev-vdW-DF2's lattice (a = 6.044, c = 4.870 Å), and is 7.1 Å thick, with its lowest 55% of atoms held and Al outermost. In rev-vdW-DF2 it had the lowest surface energy of 29 endings of 9 low-index faces that aren't polar, each in its smallest cell, at chemical potentials midway between those of the film's equilibria with its two neighbouring solids. In rev-vdW-DF2's tests of this slab with Cl, CO and an adatom, a finer k-mesh than the energies' moved an energy of adsorption by up to 0.07 eV (5.8%), a wider cell (where the site was the same) by 0.02 eV (1.8%), and more held layers by 0.10 eV (8.0%), where the percentages are of those energies' mean size. The film is taken to be this form of the crystal, though it may grow in another, or be amorphous.", "method": "Plane-wave PAW DFT in our DFT code. rev-vdW-DF2 made the structures and vibrations, from starts that learned potentials proposed, and r²SCAN+rVV10, optB88-vdW and RPBE are single points on those structures. optB88-vdW is close kin to rev-vdW-DF2, so their agreement shows little. RPBE has no dispersion, so it binds large fragments too weakly, to the slab and to each other. A star marks what is adsorbed. Energies are electronic, with no zero-point energy unless they say so. PET-MAD ran with D3 dispersion. The slab is Al80Cu30, with its lowest 60 atoms held, in a cell of 1.83 nm² by 27.5 Å, with a dipole correction. Its k-mesh is 2×2 shifted for structures and 3×3 for energies, which are extrapolated from a Gaussian smearing of 0.2 eV. Each energy had a search for lower electronic states. rev-vdW-DF2's also tested for a magnet, and the other methods have spin only where it found one. In a bond or a structure the slab's atoms are marked (s) and the layer's (l), and z is from the slab's highest atom under the layer alone. Atoms count as bonded within 1.22 times the sum of their covalent radii plus 0.1 Å, and hollows of different stacking aren't told apart. Wavenumbers are with the slab held still, so by the reduced mass the stretch of a bond to one of its atoms is too low, by up to about half where that atom is much the lighter. The layer is held still too, so the stretch of a heavy atom's bond to one of its light atoms can be several times too low. The layer's copies are spectators, and whatever the equation names is added to them. Every structure has that same count, which stay whole on the slab but are arranged anew, and its energy is taken against the layer alone, as its own search arranged it, which needn't be the lowest way. What is added can squeeze the spectators into the rest of a small cell, which can cost more than on a wide face at this coverage. Only a metal atom that is added, bare or in a complex, may bond to spectators, and not if one of its ligands is their like. Any other bond to one counts as another species, and so as another step. Whether such a layer would form, or last at a process's temperature, isn't tested here.", "the_layer_alone_in_rev-vdW-DF2": {"copies_by_their_bonds": {"N to 1 Al (×2)": 2}}, "known_errors": ["Against 9 binding energies of H, O and small molecules on Ru, Rh and Ir, derived from measurements, the mean absolute error was 0.33 eV (29% of the mean size) in rev-vdW-DF2, 0.49 (43%) in r²SCAN+rVV10, 0.33 (29%) in optB88-vdW and 0.29 (25%) in RPBE. In rev-vdW-DF2, all of them were too strong. RPBE's error is mostly that of NH₃ and two alkanes, which it binds too weakly or not at all. In rev-vdW-DF2, 7 differences between them of over 0.2 eV (0.61 on average) were 25% off, and 100% had the right sign. So rev-vdW-DF2 missed our pass mark (0.2 eV and 25%, with differences under 50% off and 85% right in sign). Trends between faces are barely tested. No measured case had a halogen, a precursor or a large ligand, or was on Mo or a compound.", "In all 26 whole reactions that were checked against tabulated enthalpies (of metal halides, carbonyls and RuO₄), all four methods put the way from the gaseous precursor to the film too far uphill, by a mean 1.6 to 1.9 eV a molecule (47% to 57% of the mean size). Their spread doesn't show this error, and how it's shared among the steps is unknown.", "That check is of clean faces. Among spectators only two values were checked, water's binding among O on Ru and CO's barrier to burning among O on Rh (with 0.44 of a layer, against the measured 0.5), and the mean absolute error was 0.18 eV (20% of the mean size) in rev-vdW-DF2, 0.33 (37%) in r²SCAN+rVV10, 0.18 (21%) in optB88-vdW and 0.27 (30%) in RPBE. These are too few for a pass.", "A lower arrangement may exist. A fragment that is no step's reactant has seldom had such a start.", "Of 161 random states and tops on covered faces, a search twice as long from another seed found one lower by over 0.1 eV for 29 (18%), by 1.12 eV at most, and only a higher one for 25. It found one for 1 of the 2 that had none.", "In 14 random cases with no spin in the narrower cells, VASP's r²SCAN+rVV10 gave the saddles' heights over their two ends within 0.008 eV of this program's on average (1.0% of their mean size), and 0.04 eV at worst."], "search": "The learned potential PET-MAD relaxed 112 starts, and then 64 changes to the lowest. The starts brought the free molecule down onto the layer or into a hole in it, or took its poses from the clean face, so a lower form may lie behind a barrier. Some were set aside, as it broke up (2 starts). Another learned potential relaxed the lowest again. DFT relaxed 5 of the proposed structures.", "reaction": "AlI3(g) → AlI3*", "its_energy_eV": {"covered": {"rev-vdW-DF2": -2.41, "r²SCAN+rVV10": -2.32, "optB88-vdW": -2.6, "RPBE": -0.92, "range": "1.68 eV, 81% of their mean size (0.28 eV without RPBE)", "signs": "agree"}}, "entrance": "PET-MAD pressed the molecule through the layer onto the slab and lifted it off in several ways, and DFT relaxed only the highest point of the lowest one or two, with the height of its centre held and springs that keep its bonds from stretching far, which can raise it. A point whose layer then moved by over 0.8 Å is passed over, so the easiest way in may be lower. It lay 4.3 Å from the slab, and at -0.48 eV against the free molecule in rev-vdW-DF2. So no clear barrier over the gas was seen, but the potential may hide one further in. The layer moved by up to 0.4 Å in that relaxation, so a point further in may lie higher.", "in_rev-vdW-DF2": {"bonded": "Al to 1 Al; I to 1 Al (×2)", "bonds_to_the_slab_Å": {"Al1–Al(s)": [2.58], "I2–Al(s)": [2.95], "I3–Al(s)": [2.96]}, "own_bonds_Å": {"Al1–I2": 2.69, "Al1–I3": 2.71, "Al1–I4": 2.59}, "bader_charge_e": -1.16, "bader_charges_e": {"Al1": 1.01, "I2": -0.71, "I3": -0.73, "I4": -0.73}, "work_function_eV": {"the_layer_alone": 2.96, "with_it": 3.71}, "wavenumbers_cm-1": "25 29 33 38 55 59 64 68 98 236 257 319", "to_the_nearest_spectators_Å": ["I2–H(l) 3.04", "I4–H(l) 3.18"], "structure_Å": "Al1 0.00 0.00 2.30; I2 -2.24 -1.44 2.69; I3 -1.01 2.49 2.60; I4 1.49 -0.42 4.37; Al(s) 0.80 -0.45 -0.11; Al(s) -2.28 -0.84 -0.19; Al(s) -1.38 1.70 -0.23; H(l) -3.03 -4.37 2.73; H(l) 3.29 -2.87 3.44"}, "notes": ["So that value says nothing of the layer's effect, and isn't given."], "notes_on_the_results": {"doubts": ["AlI3*, with the layer, moves an atom of the slab by about 0.77 Å, so it doesn't simply lie on the face as that was cut."]}, "run_times": ["a search for a fragment's layers with the learned potential PET-MAD (245 atoms): 4,345 s on 16 vCPUs (AMD EPYC).", "anneals by molecular dynamics, and relaxations with a learned potential, and not DFT (164 atoms): 120 s on one shared H100.", "relaxations with a learned potential, and not DFT, 2 runs (164 to 168 atoms): 1 to 2 s each on one shared H100.", "rev-vdW-DF2 relaxation of a slab in our DFT code, 10 runs (164 to 168 atoms): 231 to 854 s each on 16 vCPUs (AMD EPYC, Intel Xeon).", "rev-vdW-DF2 single point on a slab in our DFT code, with a search for lower electronic states, 4 runs (164 to 168 atoms): 101 to 613 s each on 16 vCPUs (AMD EPYC, Intel Xeon).", "a search for a fragment's poses with the learned potential PET-MAD (114 atoms): 741 s on 16 vCPUs (AMD EPYC).", "a search for a fragment's poses among spectators with the learned potential PET-MAD (168 atoms): 2,158 s on 16 vCPUs (AMD EPYC).", "r²SCAN+rVV10 single point on a slab in our DFT code, with a search for lower electronic states, 3 runs (164 to 168 atoms): 259 to 497 s each on 16 vCPUs (AMD EPYC, Intel Xeon).", "optB88-vdW single point on a slab in our DFT code, with a search for lower electronic states, 3 runs (164 to 168 atoms): 96 to 127 s each on 16 vCPUs (AMD EPYC).", "RPBE single point on a slab in our DFT code, with a search for lower electronic states, 3 runs (164 to 168 atoms): 70 to 92 s each on 16 vCPUs (AMD EPYC).", "rev-vdW-DF2 force constants of an adsorbate by finite differences in our DFT code (168 atoms): 519 s on 16 vCPUs (AMD EPYC).", "rev-vdW-DF2 relaxation with a molecule's height held in our DFT code, with the learned potential PET-MAD choosing the steps, 2 runs (168 atoms): 252 to 482 s each on 16 vCPUs (AMD EPYC, Intel Xeon)."]}